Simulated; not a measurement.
{"formula": "Bi2NiMnO6", "space_group": "P2_1/c", "property": "relaxed structure and formation energy", "method": {"name": "r²SCAN+U (U = 2.4 eV on Ni and 1.7 eV on Mn)", "program": "dft", "known_error": "On oxides and halides with a U in our tests, it missed measured formation enthalpies by 0.03 eV per atom and volumes by 1% on average. Its competing phases and elements may have used any of our builds. Put on one zero, their energies agreed within 0.13 meV per atom in nine of ten, but about one magnetic run in fifty ended in another state."}, "notes": ["The values with spin–orbit coupling rest on a further run, with no atom moved and the spins started along c. All the others leave it out. In our tests on four compounds of Pb, formation energies lay 0.12 eV per atom below measured enthalpies on average without the coupling, and 0.03 below with it.", "The hull is built from a list of measured and predicted phases of these elements, in the same method. Most of those were relaxed by a learned potential and then loosely by DFT, which in a few left the potential's cell as it was.", "The energies of the metals with a U, and of O₂, F₂ and Cl₂, each have a shift that is fitted to measured formation enthalpies.", "A label such as O1 counts that element's sites, in the structure's order.", "The formation energy is relative to rhombohedral Bi, Ni's fitted energy, Mn's fitted energy and O₂'s fitted energy.", "In our tests on oxides, the gap in r²SCAN with a U missed measured ones by 0.5 eV on average, and was about as often too wide as too narrow.", "r²SCAN+U can choose the wrong magnetic order, or give one to a crystal that really has none."], "caution": "Some of these results are doubtful; see the notes after them.", "structure": {"cell": {"a": 5.359, "b": 5.624, "c": 9.371, "beta": 124.77}, "sites": [["Bi", "4e", 0.235, 0.0554, 0.7425], ["Ni", "2a", 0, 0, 0], ["Mn", "2d", 0.5, 0, 0.5], ["O", "4e", 0.1702, 0.1888, 0.4662], ["O", "4e", 0.2586, 0.7198, 0.4525], ["O", "4e", 0.3442, 0.0291, 0.2589]], "relaxed_in": "r²SCAN+U (U = 2.4 eV on Ni and 1.7 eV on Mn)", "before_relaxation": {"source": "a calculated one from the Materials Project", "space_group": "P2_1/c", "cell": {"a": 5.442, "b": 5.661, "c": 9.461, "beta": 124.85}, "sites": [["Bi", "4e", 0.24, 0.0566, 0.75], ["Ni", "2a", 0, 0, 0], ["Mn", "2d", 0.5, 0, 0.5], ["O", "4e", 0.1655, 0.1932, 0.4565], ["O", "4e", 0.2663, 0.7117, 0.4551], ["O", "4e", 0.3487, 0.0264, 0.2578]]}}, "values": {"formation_energy_eV_per_atom": -1.495, "energy_above_hull_meV_per_atom": 19, "band_gap_eV": 1.1, "gap_is_direct": false, "least_direct_gap_eV": 1.21, "density_g_per_cm3": 8.99, "volume_Å3_per_atom": 11.6, "magnetic_order": "ferromagnetic", "kind_of_order_is_decided_in_this_method": true, "net_moment_μB_per_formula_unit": 5.0, "formation_energy_with_spin_orbit_eV_per_atom": -1.394, "band_gap_with_spin_orbit_eV": 1.01, "dimensions_of_bonding": 3, "is_polar": false, "nearest_neighbours_Å": {"Mn–O": 1.92, "Ni–O": 2.05, "Bi–O": 2.31}, "neighbours": {"Bi": "8 O at 2.31 to 2.75 Å [1 more O at 3.13 Å]", "Ni": "6 O (2 at 2.05, 2 at 2.08 and 2 at 2.09 Å) [NiO₆ octahedron, angles 86 to 94°]", "Mn": "6 O (4 at 1.92 and 2 at 1.93 Å) [MnO₆ octahedron]", "O1": "1 Mn at 1.93 Å, 1 Ni at 2.08 Å (Mn–O–Ni 152°) and 3 Bi (1 at 2.36, 1 at 2.52 and 1 at 2.72 Å)", "O2": "1 Mn at 1.92 Å, 1 Ni at 2.09 Å (Mn–O–Ni 151°) and 3 Bi (1 at 2.45, 1 at 2.53 and 1 at 2.75 Å)", "O3": "1 Mn at 1.92 Å, 1 Ni at 2.05 Å (Mn–O–Ni 152°) and 2 Bi at 2.31 and 2.39 Å"}, "shortest_distances_of_other_pairs_Å": {"Bi–Ni": 3.12, "Bi–Mn": 3.19, "Bi–Bi": 3.79, "Ni–Mn": 3.85}, "lowest_mixture_of_other_formulas": [{"formula": "Bi2O3", "space_group": "P2_1/c", "share_of_atoms": 0.5, "formation_energy_eV_per_atom": -1.373, "structure_is_from": "the Materials Project"}, {"formula": "NiMnO3", "space_group": "R-3", "share_of_atoms": 0.5, "formation_energy_eV_per_atom": -1.655, "structure_is_from": "the Materials Project"}], "energy_above_that_mixture_meV_per_atom": 19}, "measured": ["Measured on Bi2NiMnO6 (monoclinic rock-salt ordered double perovskite, C2): saturation moment per atom 0.41 μB (ceramic, 5 K, SQUID magnetometry).", "Measured on Bi2NiMnO6 (C2): saturation moment per atom 0.4 μB (bulk)."], "notes_on_the_results": {"notes": ["A learned potential took the relaxation's first steps, and DFT finished it. Its relaxation looked for no distortion of lower symmetry, except any that an order of spins or orbitals brings. A separate calculation of its harmonic phonons, in the same method, gave an imaginary mode. That may mean that the crystal would distort at 0 K, but in a metal or a magnet it can also be only an error of that calculation. These values are for the structure as given.", "Through its 8 O, Bi shares faces with 1 Ni and 1 Mn, edges with 4 Bi, 2 Ni and 2 Mn, and corners with 6 Bi, 1 Ni and 1 Mn. Through its 6 O, Ni shares faces with 2 Bi, edges with 4 Bi, and corners with 2 Bi and 6 Mn. Through its 6 O, Mn shares faces with 2 Bi, edges with 4 Bi, and corners with 2 Bi and 6 Ni.", "Another structure of this formula, one from the Materials Project in space group C2/c, lies 4 meV per atom below the crystal, which counts as a tie, and has nearly the same volume.", "The relaxed crystal is itself among the listed phases, one from the Materials Project, and the Materials Project or the COD lists a sample in its space group.", "Occupations of the d shells' natural orbitals, out of 1 for each spin, with U = 1.7 eV on Mn and 2.4 eV on Ni: Ni, majority 1.00 × 3, 0.98 × 2 and minority 1.00, 0.99 × 2, 0.15 × 2; Mn, majority 1.00, 0.99 × 2, 0.52 × 2 and minority 0.30, 0.29, 0.13, 0.12 × 2.", "The band gap is indirect, from a point near k = (0.17, 0.43, −0.21) to Γ. Both edges of the gap belong to the majority spin. The least direct gap within one spin lies at Γ. Here k is in the reciprocal axes of the conventional cell."]}, "run_times": {"relaxation_and_ground_state": ["r²SCAN+U single point, 8 runs (20 atoms): from 14 s (36 k-points, light settings) to 23 s (36 k-points, spin-polarised) on 4 vCPUs (AMD EPYC), summing to 2.4 min.", "r²SCAN+U single point, 20 runs (spin-polarised): from 7 s (20 atoms, 36 k-points, light settings) to 56 s (40 atoms, 100 k-points) on 16 vCPUs, summing to 6.2 min.", "r²SCAN+U relaxation, 3 runs (spin-polarised, 5 steps): from 10 s (20 atoms, 36 k-points) to 32 s (40 atoms, 18 k-points) on 16 vCPUs (AMD EPYC), summing to 55 s.", "r²SCAN+U single point with band energies, 3 runs (20 atoms, spin-polarised): from 9 s (24 k-points, bands at 16 k-points) to 35 s (200 k-points, bands at 98 k-points) on 16 vCPUs (AMD EPYC), summing to 64 s.", "r²SCAN+U+SOC single point with band energies (20 atoms, 24 k-points, bands at 16 k-points): 72 s on 16 vCPUs (AMD EPYC).", "Together these used 2.7 vCPU-hours."]}}